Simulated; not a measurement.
{"formula": "Zr4RhCu3", "space_group": "R-3m", "property": "relaxed structure and formation energy", "method": {"name": "r²SCAN", "program": "dft", "known_error": "On alloys and other crystals with few anions or none in our tests, it missed measured formation enthalpies by 0.05 eV per atom and volumes by 1.5% on average. Its competing phases and elements may have used any of our builds. Put on one zero, their energies agreed within 0.13 meV per atom in nine of ten, but about one magnetic run in fifty ended in another state."}, "notes": ["A learned potential took the relaxation's first steps, and DFT finished it. No distortion of lower symmetry was looked for, except any that an order of spins or orbitals brings, so the crystal may be unstable against one.", "The hull is built from a list of measured and predicted phases of these elements, in the same method. Most of those were relaxed by a learned potential and then loosely by DFT, which in a few left the potential's cell as it was.", "In our tests the cohesive energies of 22 transition metals missed by 0.4 eV per atom on average, and a compound carries its elements' errors in proportion.", "The states at the Fermi level are averaged over about 0.1 eV.", "A label such as Zr1 counts that element's sites, in the structure's order.", "The formation energy is relative to ω-Zr (lower in r²SCAN than its usual form), fcc Rh and fcc Cu.", "Our list of phases has no other structure of this formula, so none was compared."], "values": {"formation_energy_eV_per_atom": -0.295, "energy_above_hull_meV_per_atom": 54, "cohesive_energy_eV_per_atom": 5.28, "band_gap_eV": 0.0, "states_at_fermi_level_per_eV_per_atom": 0.84, "unenhanced_sommerfeld_coefficient_mJ_per_K2_per_mol_of_atoms": 1.97, "density_g_per_cm3": 7.86, "volume_Å3_per_atom": 17.38, "magnetic_order": "none", "dimensions_of_bonding": 3, "is_polar": false, "nearest_neighbours_Å": {"Zr–Cu": 2.74, "Zr–Rh": 2.81}, "neighbours": {"Zr1": "7 Cu (1 at 2.74, 3 at 2.78 and 3 at 2.83 Å), 1 Rh at 2.81 Å and 6 Zr (3 at 3.26 and 3 at 3.29 Å)", "Zr2": "3 Rh at 2.82 Å, 5 Cu (1 at 2.85, 3 at 2.87 and 1 at 2.94 Å) and 6 Zr (3 at 3.25 and 3 at 3.26 Å)", "Rh": "8 Zr (2 at 2.81 and 6 at 2.82 Å) and 6 Cu at 3.33 Å", "Cu1": "8 Zr (6 at 2.83 and 2 at 2.85 Å) and 6 Cu at 3.20 Å", "Cu2": "8 Zr at 2.74 to 2.94 Å, 3 Cu at 3.20 Å and 3 Rh at 3.33 Å"}, "lowest_mixture_of_other_formulas": [{"formula": "Zr7Cu10", "space_group": "Cmce", "share_of_atoms": 0.425, "formation_energy_eV_per_atom": -0.183, "structure_is_from": "the Materials Project"}, {"formula": "Zr2RhCu", "space_group": "P2_1/m", "share_of_atoms": 0.35, "formation_energy_eV_per_atom": -0.532, "structure_is_from": "Alexandria"}, {"formula": "Zr4RhCu", "space_group": "P4/nbm", "share_of_atoms": 0.225, "formation_energy_eV_per_atom": -0.377, "structure_is_from": "our own calculations"}], "energy_above_that_mixture_meV_per_atom": 54}, "structure": {"cell": {"a": 4.608, "c": 22.686}, "sites": [["Zr", "6c", 0, 0, 0.1241], ["Zr", "6c", 0, 0, 0.3744], ["Rh", "3a", 0, 0, 0], ["Cu", "3b", 0, 0, 0.5], ["Cu", "6c", 0, 0, 0.2447]], "relaxed_in": "r²SCAN", "before_relaxation": {"source": "a calculated one from the Alexandria database", "space_group": "R-3m", "cell": {"a": 4.636, "c": 22.861}, "sites": [["Zr", "6c", 0, 0, 0.1244], ["Zr", "6c", 0, 0, 0.3746], ["Rh", "3a", 0, 0, 0], ["Cu", "3b", 0, 0, 0.5], ["Cu", "6c", 0, 0, 0.2456]]}}, "notes_on_the_results": {"notes": ["Weak moments appear on a coarse mesh of k-points, but not on the finest."]}, "run_times": {"relaxation_and_ground_state": ["The learned potential PET-MAD, first guess at the structure, which DFT may not use (8 atoms): 12 s on 4 vCPUs (AMD EPYC).", "r²SCAN single point, 13 runs: from 9 s (8 atoms, 256 k-points, light settings) to 64 s (8 atoms, 256 k-points, spin-polarised, light settings) on 4 vCPUs (AMD EPYC), summing to 5.5 min.", "r²SCAN single point, 4 runs (spin-polarised): from 15 s (16 atoms, 128 k-points, light settings) to 25 s (8 atoms, 864 k-points) on 16 vCPUs, summing to 86 s.", "r²SCAN relaxation, 4 runs (8 atoms): from 14 s (864 k-points, 5 steps) to 43 s (864 k-points, spin-polarised, 5 steps) on 16 vCPUs (AMD EPYC), summing to 1.9 min.", "r²SCAN single point with band energies (8 atoms, 392 k-points, bands at 154 k-points): 22 s on 4 vCPUs (AMD EPYC).", "Together these used 77 vCPU-minutes."]}}